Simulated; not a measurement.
{"material": "I4₁/amd HfSiO₄(101) on Im-3m Mo(110)", "what": "A dielectric film's permittivity, and the inverse capacitance of its ideal interface, calculated in r²SCAN+rVV10", "check_against_measurements": "The interface capacitance from this method failed its check against measurements, so it is only an ideal, abrupt interface's and shouldn't be taken for a real device's. On six measured capacitors it did worse than guessing, being about 60 m²/F too low for two of amorphous Al₂O₃, for which sapphire stood in, and from 7 too low to 9 too high for the others. The permittivities were far better than guessing, but also missed the bars that were set beforehand: the static one through a few crystals with soft modes, and the electronic one narrowly.", "cell": {"method": "Both lattices are from r²SCAN+rVV10 in VASP, and the electrode is strained to fit the film. This is the pair's smallest fit, whose faces needn't be those that would grow. The learned potential PET-MAD, with D3's dispersion, relaxed 32 placings and chose the endings and how the two lie. r²SCAN+rVV10 in our DFT code then relaxed the stack to 0.01 eV/Å, within any symmetry that it nearly had, and with the electrode's last 3 Å held where that potential left it. The DFT runs have no spin. It wasn't searched for unstable modes, and nothing tests whether the two would react.", "film": {"bulk_lattice_lengths_A": [6.557, 6.557, 5.963], "atoms": 60, "thickness_between_outer_atoms_A": 20.5, "plane_at_the_interface_before_relaxing": "2 O and 1 Hf"}, "electrode": {"bulk_lattice_lengths_A": [3.149, 3.149, 3.149], "atoms": 20, "thickness_between_outer_atoms_A": 8.7, "plane_at_the_interface_before_relaxing": "4 Mo", "strain_in_the_plane": "+4.1% and −0.5%"}, "shortest_distance_across": "2.23 Å, from the electrode's Mo to the film's O"}, "definitions": "The permittivity is along the film's normal. For a film of thickness t, 1/C per area is t/(ε ε₀) plus this one interface's inverse capacitance, and a capacitor's other interface adds its own. t counts from where the film would begin if all its atoms had the density of its middle, and each Å by which that plane is moved into the film adds 11.29/ε m²/F. A negative value only means that the film acts thinner than t. The added oxide thickness is the same quantity in Å of SiO₂. The electrode's imperfect screening is included. A small part of that, the Fermi level's rise within its bands, was worked out from its levels outside the program. Here t counts from 1.31 Å above the electrode's highest atom. Our DFT code's own output counts t from the input's dielectric_boundary, midway between the two sides, and lacks that small part, so it prints another value.", "with_relaxed_ions": {"method": "r²SCAN+rVV10, on 5×5 k-points with 0.15 eV of Gaussian smearing. A charged sheet over the film draws in 3×10¹² electrons per cm², and the values come from a straight line through the potential's change in the film. The ions relax in its field, at 0 K, with the film free along its normal and in shear but clamped in its plane. Constant forces cancel those that the first relaxation left.", "program": "Our DFT code (PAW, 500 eV)", "known_error": "The permittivity was a median of 4% from measurements at room temperature, on 39 crystals, but four of the five measured above 30 came out 18 to 110% too high. The inverse capacitance failed its check, and in trials on about 40 stacks a thicker film, a tighter relaxation or an electrode's finer k-mesh moved it by up to 0.8 m²/F, but for one that then fell into another structure.", "errors_from_the_lines_bend_and_any_leak_alone": {"permittivity": 0.05, "inverse_capacitance_m2_per_F": 0.05}, "static_permittivity": 11.6, "inverse_interface_capacitance_m2_per_F": -0.2, "added_oxide_thickness_A": -0.1}, "with_frozen_ions": {"method": "r²SCAN+rVV10, on 5×5 k-points with 0.15 eV of Gaussian smearing. A charged sheet over the film draws in 3×10¹² electrons per cm², and the values come from a straight line through the potential's change in the film. The ions are frozen.", "program": "Our DFT code (PAW, 500 eV)", "known_error": "The permittivity was 5% too high on average, against 36 measured crystals. This inverse capacitance wasn't compared with measurements. A k-mesh twice as fine moved it by up to 0.3 m²/F on ten electrodes. VASP repeated it within 0.5 on five of the six stacks that had a value in both codes.", "errors_from_the_lines_bend_and_any_leak_alone": {"permittivity": 0.002, "inverse_capacitance_m2_per_F": 0.02}, "electronic_permittivity": 3.77, "inverse_interface_capacitance_m2_per_F": -0.4, "added_oxide_thickness_A": -0.1}, "bulk_crystal": {"method": "The dielectric response of the film's bulk crystal in r²SCAN+rVV10, along the film's normal, at 0 K and in a fixed cell", "program": "our DFT code", "known_error": "Against measurements, the electronic value was 5% too high on average (41 crystals). The static one was a median of 5% off (43), but up to 60% too high where a mode is soft, and over three times too high in rutile.", "pressure_at_this_lattice_GPa": 0.7, "static_permittivity": 11.4, "electronic_permittivity": 3.77}, "structure": {"about": "As relaxed above. The first 60 atoms are the film's.", "cell_in_the_plane_A": [[5.512, 0.0], [1.612, 5.271]], "symbols": "Hf O O O O Si Si O O O O Hf Hf O O O O Si Si O O O O Hf Hf O O O O Si Si O O O O Hf Hf O O O O Si Si O O O O Hf Hf O O O O Si Si O O O O Hf Mo Mo Mo Mo Mo Mo Mo Mo Mo Mo Mo Mo Mo Mo Mo Mo Mo Mo Mo Mo", "positions_A": "4.49 3.32 37.20; 3.12 4.77 37.37; 5.47 1.59 37.37; 2.87 2.12 36.90; 6.05 4.48 36.55; 0.26 0.20 36.62; 2.94 2.18 35.32; 4.28 3.17 35.18; 0.39 0.29 34.95; 1.68 2.76 34.51; 3.13 0.80 34.51; 5.80 4.29 34.22; 1.38 1.02 33.16; 5.46 2.53 32.80; 4.01 4.48 32.80; 6.78 5.02 32.55; 2.84 2.10 32.06; 4.14 3.07 32.03; 6.90 5.11 30.93; 1.08 0.80 30.91; 4.27 3.16 30.41; 3.98 0.37 30.15; 1.52 3.70 30.15; 2.53 1.87 29.83; 5.28 3.91 28.72; 2.22 0.13 28.41; 0.78 2.09 28.41; 3.53 2.61 28.12; 6.74 4.99 27.64; 0.92 0.68 27.62; 3.67 2.72 26.51; 4.97 3.68 26.49; 1.06 0.78 26.01; 2.37 3.26 25.72; 3.81 1.31 25.72; 6.43 4.76 25.41; 2.06 1.53 24.30; 6.12 3.02 23.99; 4.68 4.97 23.99; 0.32 0.24 23.72; 3.51 2.60 23.23; 4.81 3.56 23.20; 0.44 0.33 22.10; 1.74 1.29 22.05; 4.94 3.66 21.58; 4.63 0.86 21.34; 2.18 4.18 21.34; 3.20 2.37 20.98; 5.95 4.41 19.92; 2.95 0.66 19.54; 1.50 2.63 19.54; 4.20 3.11 19.25; 0.35 0.26 18.96; 1.66 1.23 18.73; 4.32 3.20 17.62; 5.64 4.17 17.64; 1.74 1.29 17.12; 3.08 3.85 16.84; 4.58 1.82 16.84; 0.02 0.02 16.86; 2.77 4.09 6.00; 3.75 2.77 8.09; 2.77 4.09 10.30; 3.72 2.75 12.50; 2.82 4.04 14.63; 5.53 4.09 6.00; 0.99 2.77 8.09; 5.52 4.09 10.29; 0.99 2.77 12.51; 5.56 4.12 14.53; 1.96 1.46 6.00; 2.94 0.14 8.09; 1.97 1.46 10.29; 2.94 0.14 12.51; 1.92 1.42 14.72; 4.72 1.46 6.00; 0.18 0.14 8.09; 4.72 1.46 10.30; 0.20 0.15 12.46; 4.69 1.51 14.63"}, "run_times": ["structure search with the learned potential PET-MAD and D3 (80 atoms): 136 s on 16 vCPUs (Intel Xeon).", "r²SCAN+rVV10 relaxation of the stack in our DFT code (80 atoms): 215 s on 16 vCPUs (AMD EPYC).", "r²SCAN+rVV10 gating of the stack with frozen ions in our DFT code (80 atoms): 286 s on 16 vCPUs (AMD EPYC).", "r²SCAN+rVV10 gating of the stack with relaxed ions in our DFT code (80 atoms): 1,232 s on 16 vCPUs (AMD EPYC).", "r²SCAN+rVV10 dielectric response of the bulk crystal in our DFT code (12 atoms): 65 s on 16 vCPUs (AMD EPYC)."]}